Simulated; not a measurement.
{"formula": "AlN", "crystal": "AlN", "space_group": "P6_3mc", "property": "how much a point defect lowers the lattice thermal conductivity", "of": {"defect": "As on Al's site", "site": "2b (0.3333, 0.6667, 0.0017)", "charge": -1, "unpaired_electrons": 1, "guest's_distance_from_that_site_in_r²SCAN_Å": 0.38, "masses_amu": {"As": 74.9, "Al": 27.0}, "1e20_per_cm3_as_percent_of_the_atoms": 0.1}, "series": ["Defects on Al's site in AlN, at a charge of −1, as scatterers of heat", "As on Al's site in AlN, at each charge, as a scatterer of heat", "As on Al's site in different crystals, at a charge of −1, as a scatterer of heat"], "method": {"programs": "VASP 6.6.1 for the forces, phono3py 4.13 for three-phonon scattering and the Boltzmann equation, FourPhonon 1.3 for four-phonon scattering, and our own scripts for the sum over the three lowest branches, isotope scattering (by Tamura's formula), relaxations, force constants and T-matrix", "steps": ["The defect's spin and starting structure were taken from a separate search of ours in VASP, among several structures. By that search's energies in r²SCAN, set against HSE06's band edges, this is its stable charge for Fermi levels from 4.62 to 4.64 eV above the valence-band top, in a gap of 5.6 eV.", "It was relaxed in r²SCAN in supercells of 72 and 192 sites, and from r²SCAN's structure in HSE06 and in PBEsol in 72, each at that method's own lattice constants, in a uniform background charge, with its spin held. Since one k-point can distort a defect in the small supercell, r²SCAN relaxed it there with 3 symmetric ones, and the force that one alone then leaves was taken out of the other two methods' relaxations. Its distances and stretching constants are given for the large supercell in r²SCAN, and for the small one in the other two. ", "In each of those, force constants were calculated for the guest and its first neighbours, and for any far-moved or spin-bearing atoms and their neighbours, by moves of ±0.02 Å, with symmetry used for equivalent atoms. In r²SCAN's small supercell that was done for the nearest 19 atoms, out to about the second neighbours, and every method takes the outer ones' part from there. HSE06 and PBEsol take the change from the small supercell to the large one from r²SCAN. Further out, to about 9 Å, the change in the force constants comes from the defect's strain and the pure crystal's third-order constants.", "Each phonon's rate of scattering is the T-matrix's, which holds to all orders for one defect in an endless crystal (after Mingo and others, 2010). It's averaged over the defect's orientations, multiplied by the concentration, and added to the phonon's other rates. A rate that is given for a frequency is a weighted mean over the phonons within about 12% of it, each scaled to it as the fourth power (or within about 20% and as the square, for the pure crystal's). So near a sharp resonance it can be far from the rate at that very frequency. Mass and bonds interfere, so their separate parts don't add up to the whole. A resonance here is a frequency at which one scattering channel's phase shift rises through an odd multiple of π/2, where that channel scatters as strongly as it can. It may be sharp or very broad, and is counted only if the shift goes on by at least 0.1π before it falls back. The shifts are found with the crystal's spectrum smoothed over about 0.2% of its highest frequency, so a resonance that needs a sharper feature of that spectrum, such as a flat band's edge, isn't counted. In 200 tests on coarser grids of frequencies and wavevectors, 96% gave the same result within 3%. In the others the lowest resonance moved by up to 60%, or was found on only one grid.", "The pure crystal was relaxed in each method, at 0 K and with no thermal expansion. HSE06's was relaxed in r²SCAN with the hybrid's change in the forces and stress added, as found in a supercell of 72 atoms.", "Its harmonic force constants come from moving each atom by ±0.02 Å, in r²SCAN in a supercell of 192 atoms. HSE06's and PBEsol's are those, plus the method's own difference from r²SCAN in 72 atoms. Each supercell has one k-point, away from Γ, and a cutoff of 420 eV. The dipoles' long-range part has VASP's Born charges in PBEsol, and the electronic permittivity in r²SCAN from our DFT code. It's multiplied by 1.01 in HSE06 and 0.92 in PBEsol, as fitted to their distant force constants.", "Its third- and fourth-order constants were fitted to the forces in small, randomly shaken supercells, in r²SCAN and in PBEsol. HSE06 has no fit of its own. It takes r²SCAN's, with the third order multiplied by 0.99, the ratio of the two methods' cubic forces in one shaken supercell.", "The conductivity is the lattice's alone, with three-phonon, four-phonon and natural isotope scattering, and is a mean over directions unless one is named. Relaxation times were summed over a mesh of 10,625 wavevectors, except in the three lowest branches, which our own script summed over 6,000 distinct ones that crowd towards Γ. There the three- and four-phonon rates are interpolated, with the three-phonon ones near Γ calculated on meshes two and four times as fine. For longer waves than were calculated, both are taken to fall as the square of the frequency. What the full solution of the Boltzmann equation adds to the relaxation times' result was taken from a mesh of 2,025 wavevectors, and the tunnelling between branches was added."], "known_error": "This method missed our pass mark against measurements at 300 K. For 11 impurities that give few free carriers, r²SCAN's added thermal resistivity is typically off by a factor of 1.6, either way, where the mark was 1.5. The worst three are off by 2.5 to 3, and the conductivity itself typically by 22%. Of 21 pairs of their samples that differ clearly, 15 are in the right order. A twelfth impurity gave no result. It's much worse for dopants that give free carriers. For five in Si, 3C-SiC and GaN, the measured added resistivity is typically four times r²SCAN's, and can be far more, probably because the carriers' own scattering is left out. So these values aren't those of a crystal with that many free carriers. The change in the force constants is cut off beyond the nearest atoms, in every method alike. Against r²SCAN's own forces for a frozen sound wave, on ten dopants, that put the bonds' part of the scattering off by about 10% in the middle of the acoustic band, and by a typical factor of 1.5 (2.7 at worst) at the lowest frequencies tested, either way. Against published calculations of 12 defects, r²SCAN's added resistivity is within 40% for nine. For three shallow dopants it's about two to four times smaller than theirs, which we haven't explained."}, "results": {"r²SCAN": {"mean_conductivity_at_300_K_without_free_carriers_W_per_m_K": {"pure": 339, "1e17 per cm³": 337, "1e18 per cm³": 319, "1e19 per cm³": 236, "1e20 per cm³": 100, "1e21 per cm³": 30.2}, "defects_per_cm3_that_lower_it_by": {"a tenth": 1.9e+18, "half": 3e+19}, "with_1e20_defects_per_cm3": {"fall_at_300_K_percent": 70, "added_thermal_resistivity_at_300_K_m_K_per_kW": 7.0, "conductivity_at_300_K_with_part_of_the_scattering_W_per_m_K": {"the change of mass alone": 178, "the change of the bonds alone": 124}, "other_conductivities_W_per_m_K": {"across c, at 300 K": {"pure": 347, "with_defects": 99.0}, "along c, at 300 K": {"pure": 324, "with_defects": 102}, "at 200 K": {"pure": 724, "with_defects": 133}, "at 400 K": {"pure": 219, "with_defects": 82.9}, "at 600 K": {"pure": 129, "with_defects": 62.9}, "with boundaries that limit free paths to 20 nm, at 300 K": {"pure": 36.8, "with_defects": 25.3}, "with boundaries that limit free paths to 100 nm, at 300 K": {"pure": 103, "with_defects": 45.6}, "with boundaries that limit free paths to 1000 nm, at 300 K": {"pure": 227, "with_defects": 64.6}}, "below_which_half_of_the_heat_is_carried_by_relaxation_times_at_300_K": {"frequency_THz": {"pure": 5.4}, "free_path_nm": {"pure": 280}}, "mean_scattering_rates_of_phonons_at_300_K_per_ns": {"2 THz": {"by_the_defects": 3.4, "by_their_mass_alone": 0.43, "by_their_bonds_alone": 1.6, "in_the_pure_crystal": 3.2}, "3 THz": {"by_the_defects": 210, "by_their_mass_alone": 2.9, "by_their_bonds_alone": 14, "in_the_pure_crystal": 7.0}, "4 THz": {"by_the_defects": 200, "by_their_mass_alone": 15, "by_their_bonds_alone": 130, "in_the_pure_crystal": 13}, "6 THz": {"by_the_defects": 150, "by_their_mass_alone": 170, "by_their_bonds_alone": 150, "in_the_pure_crystal": 32}, "8 THz": {"by_the_defects": 140, "by_their_mass_alone": 60, "by_their_bonds_alone": 140, "in_the_pure_crystal": 63}, "12 THz": {"by_the_defects": 160, "by_their_mass_alone": 56, "by_their_bonds_alone": 160, "in_the_pure_crystal": 150}}}, "lowest_resonance": {"frequency_THz": 3.2}, "the_guest's_neighbours": [{"to": "2 N", "distance_Å": 1.96, "stretching_constant_eV_per_Å2": 8.1}, {"to": "1 N", "distance_Å": 2.49, "stretching_constant_eV_per_Å2": 2.7}, {"to": "1 N", "distance_Å": 2.54, "stretching_constant_eV_per_Å2": 0.9}], "Al's_neighbours_in_the_pure_crystal": [{"to": "3 N", "distance_Å": 1.89, "stretching_constant_eV_per_Å2": 9.0}, {"to": "1 N", "distance_Å": 1.9, "stretching_constant_eV_per_Å2": 8.2}], "principal_stiffnesses_against_moving_that_atom_alone_eV_per_Å2": {"As": [9.6, 13.9, 15.2], "Al in the pure crystal": [20.8, 23.0, 23.0]}}, "HSE06": {"mean_conductivity_at_300_K_without_free_carriers_W_per_m_K": {"pure": 334, "1e17 per cm³": 332, "1e18 per cm³": 315, "1e19 per cm³": 233, "1e20 per cm³": 99.1, "1e21 per cm³": 29.6}, "defects_per_cm3_that_lower_it_by": {"a tenth": 1.9e+18, "half": 3e+19}, "with_1e20_defects_per_cm3": {"fall_at_300_K_percent": 70, "added_thermal_resistivity_at_300_K_m_K_per_kW": 7.1, "conductivity_at_300_K_with_part_of_the_scattering_W_per_m_K": {"the change of mass alone": 177, "the change of the bonds alone": 122}, "other_conductivities_W_per_m_K": {"across c, at 300 K": {"pure": 342, "with_defects": 97.7}, "along c, at 300 K": {"pure": 320, "with_defects": 102}, "at 200 K": {"pure": 712, "with_defects": 130}, "at 400 K": {"pure": 216, "with_defects": 82.2}, "at 600 K": {"pure": 127, "with_defects": 62.4}, "with boundaries that limit free paths to 20 nm, at 300 K": {"pure": 36.8, "with_defects": 25.4}, "with boundaries that limit free paths to 100 nm, at 300 K": {"pure": 102, "with_defects": 45.7}, "with boundaries that limit free paths to 1000 nm, at 300 K": {"pure": 224, "with_defects": 64.5}}, "below_which_half_of_the_heat_is_carried_by_relaxation_times_at_300_K": {"frequency_THz": {"pure": 5.3}, "free_path_nm": {"pure": 280}}, "mean_scattering_rates_of_phonons_at_300_K_per_ns": {"2 THz": {"by_the_defects": 3.9, "by_their_mass_alone": 0.44, "by_their_bonds_alone": 1.8, "in_the_pure_crystal": 3.3}, "3 THz": {"by_the_defects": 250, "by_their_mass_alone": 2.9, "by_their_bonds_alone": 17, "in_the_pure_crystal": 7.1}, "4 THz": {"by_the_defects": 200, "by_their_mass_alone": 15, "by_their_bonds_alone": 160, "in_the_pure_crystal": 14}, "6 THz": {"by_the_defects": 150, "by_their_mass_alone": 170, "by_their_bonds_alone": 150, "in_the_pure_crystal": 32}, "8 THz": {"by_the_defects": 140, "by_their_mass_alone": 60, "by_their_bonds_alone": 140, "in_the_pure_crystal": 65}, "12 THz": {"by_the_defects": 160, "by_their_mass_alone": 56, "by_their_bonds_alone": 150, "in_the_pure_crystal": 150}}}, "lowest_resonance": {"frequency_THz": 3.1}, "the_guest's_neighbours": [{"to": "2 N", "distance_Å": 1.94, "stretching_constant_eV_per_Å2": 9.9}, {"to": "1 N", "distance_Å": 2.46, "stretching_constant_eV_per_Å2": 2.6}, {"to": "1 N", "distance_Å": 2.57, "stretching_constant_eV_per_Å2": 0.9}], "Al's_neighbours_in_the_pure_crystal": [{"to": "3 N", "distance_Å": 1.89, "stretching_constant_eV_per_Å2": 8.8}, {"to": "1 N", "distance_Å": 1.9, "stretching_constant_eV_per_Å2": 7.9}], "principal_stiffnesses_against_moving_that_atom_alone_eV_per_Å2": {"As": [9.7, 15.5, 16.3], "Al in the pure crystal": [20.6, 22.8, 22.8]}}, "PBEsol": {"mean_conductivity_at_300_K_without_free_carriers_W_per_m_K": {"pure": 308, "1e17 per cm³": 306, "1e18 per cm³": 290, "1e19 per cm³": 213, "1e20 per cm³": 89.8, "1e21 per cm³": 26.8}, "defects_per_cm3_that_lower_it_by": {"a tenth": 1.9e+18, "half": 2.9e+19}, "with_1e20_defects_per_cm3": {"fall_at_300_K_percent": 71, "added_thermal_resistivity_at_300_K_m_K_per_kW": 7.9, "conductivity_at_300_K_with_part_of_the_scattering_W_per_m_K": {"the change of mass alone": 163, "the change of the bonds alone": 109}, "other_conductivities_W_per_m_K": {"across c, at 300 K": {"pure": 314, "with_defects": 88.1}, "along c, at 300 K": {"pure": 297, "with_defects": 93.1}, "at 200 K": {"pure": 644, "with_defects": 116}, "at 400 K": {"pure": 201, "with_defects": 75.0}, "at 600 K": {"pure": 118, "with_defects": 57.2}, "with boundaries that limit free paths to 20 nm, at 300 K": {"pure": 35.5, "with_defects": 24.5}, "with boundaries that limit free paths to 100 nm, at 300 K": {"pure": 97.6, "with_defects": 43.5}, "with boundaries that limit free paths to 1000 nm, at 300 K": {"pure": 211, "with_defects": 60.6}}, "below_which_half_of_the_heat_is_carried_by_relaxation_times_at_300_K": {"frequency_THz": {"pure": 5.2}, "free_path_nm": {"pure": 260}}, "mean_scattering_rates_of_phonons_at_300_K_per_ns": {"2 THz": {"by_the_defects": 5.3, "by_their_mass_alone": 0.51, "by_their_bonds_alone": 2.2, "in_the_pure_crystal": 3.7}, "3 THz": {"by_the_defects": 260, "by_their_mass_alone": 3.6, "by_their_bonds_alone": 24, "in_the_pure_crystal": 7.8}, "4 THz": {"by_the_defects": 230, "by_their_mass_alone": 20, "by_their_bonds_alone": 180, "in_the_pure_crystal": 15}, "6 THz": {"by_the_defects": 150, "by_their_mass_alone": 150, "by_their_bonds_alone": 160, "in_the_pure_crystal": 36}, "8 THz": {"by_the_defects": 160, "by_their_mass_alone": 60, "by_their_bonds_alone": 140, "in_the_pure_crystal": 70}, "12 THz": {"by_the_defects": 140, "by_their_mass_alone": 51, "by_their_bonds_alone": 140, "in_the_pure_crystal": 180}}}, "lowest_resonance": {"frequency_THz": 2.9}, "the_guest's_neighbours": [{"to": "2 N", "distance_Å": 1.97, "stretching_constant_eV_per_Å2": 8.0}, {"to": "1 N", "distance_Å": 2.45, "stretching_constant_eV_per_Å2": 2.3}, {"to": "1 N", "distance_Å": 2.51, "stretching_constant_eV_per_Å2": 0.8}], "Al's_neighbours_in_the_pure_crystal": [{"to": "3 N", "distance_Å": 1.89, "stretching_constant_eV_per_Å2": 8.8}, {"to": "1 N", "distance_Å": 1.9, "stretching_constant_eV_per_Å2": 7.9}], "principal_stiffnesses_against_moving_that_atom_alone_eV_per_Å2": {"As": [8.8, 13.0, 13.6], "Al in the pure crystal": [19.6, 21.8, 21.8]}}}, "agreement": "At 300 K, 1e20 of these defects per cm³ lower the mean conductivity by 70% in r²SCAN, 70% in HSE06 and 71% in PBEsol. So the methods agree closely on the added resistivity, whose largest value is 1.12 times the smallest. Beside that of the Al that it replaces, the guest's mean stiffness is 42% lower in r²SCAN, 37% lower in HSE06 and 44% lower in PBEsol. In every method the change of the bonds alone scatters more than that of mass. The lowest resonance is at 3.2 THz in r²SCAN, 3.1 THz in HSE06 and 2.9 THz in PBEsol.", "structure": {"host": {"cell_in_Å": {"r²SCAN": {"a": 3.105, "c": 4.976}, "HSE06": {"a": 3.104, "c": 4.975}, "PBEsol": {"a": 3.113, "c": 4.982}}, "sites_in_r²SCAN": [["Al", "2b", 0.3333, 0.6667, 0.0017], ["N", "2b", 0.3333, 0.6667, 0.3833]], "starting_structure": "a measured one from the Crystallography Open Database"}, "the_guest's_place_in_r²SCAN_as_fractions_of_the_cell": [0.463, 0.732, 0.031], "nearby_atoms_in_r²SCAN_in_Å_from_the_guest_with_x_along_a_and_y_in_the_plane_of_a_and_b": [["As", 0.0, 0.0, 0.0], ["N", 1.35, -1.12, -0.88], ["N", -0.3, 1.73, -0.88], ["N", -2.03, -1.17, -0.84], ["N", -0.32, -0.18, 2.51], ["Al", 2.8, -0.16, -0.13], ["Al", 1.26, 2.5, -0.13], ["Al", 1.28, -1.08, 2.47], ["Al", -0.29, 1.65, 2.47], ["Al", -1.86, 2.51, -0.16], ["Al", 1.24, -2.87, -0.16], ["Al", 1.25, -1.08, -2.74], ["Al", -0.31, 1.62, -2.74], ["Al", -1.89, -1.09, 2.45], ["N", -0.31, -0.18, -3.28], ["N", 2.81, -0.18, 1.78], ["N", 1.24, 2.52, 1.78], ["N", 2.82, 1.63, -0.75]]}, "notes": {"on all the methods": ["These values are for this defect alone, spread at random, with no clusters or precipitates. The higher concentrations may be far more than the crystal can dissolve.", "A charged defect comes with free carriers or with other defects that balance its charge, and their own scattering is left out, as is any heat that carriers conduct. For a shallow dopant, the free carriers can scatter more than the dopant does.", "The charge's pull on the ions is included only within the supercell. In 16 tests in r²SCAN, carrying it on to 11 Å by Coulomb's law typically raised the added resistivity by about 10% (from −4 to +21%), so it's probably a little low here, unless other charges screen that pull. The rates at the lowest frequencies typically rose by half, and at most nearly threefold, while some others fell. In 56 more tests it moved the lowest resonance by over 10% in about a tenth, and at most by a factor of two.", "Scattering by the defect's spin, or by its hopping between equivalent distortions, is left out.", "Spin–orbit coupling is left out.", "In r²SCAN, the added resistivity at 1e20 per cm³ changes by 2.2% without the finest mesh of wavevectors, by relaxation times, and by 3.2% if the second neighbours' own force constants come from the strain alone.", "In the small supercell, one k-point leaves a force of up to 0.10 eV/Å in r²SCAN on the structure that was relaxed with several. So the defect feels its periodic images strongly there, and the other methods' differences from r²SCAN are less sure.", "The pure crystal's own force constants and scattering rates were calculated once beforehand, in 203 core-hours, which the runs below leave out.", "VASP prints its BRMIX warning once in a charged cell's first, rough run, since that starts from neutral atoms' density. That one is harmless."]}, "run_times": ["r²SCAN relaxation in VASP, 3 runs (72 to 192 atoms): 1,096 to 1,558 s each on 32 vCPUs (AMD EPYC).", "r²SCAN relaxation in VASP (72 atoms): 167 s on 16 vCPUs (AMD EPYC).", "r²SCAN force constants in VASP, 3 runs (72 atoms): 1,043 to 5,077 s each on 16 vCPUs (AMD EPYC).", "the change in the force constants, and the supercell's stability, 4 runs: 1 to 2 s each on 4 vCPUs (AMD EPYC, Intel Xeon).", "r²SCAN force constants in VASP, 9 runs (192 atoms): 1,283 to 3,253 s each on 32 vCPUs (AMD EPYC, Intel Xeon).", "the T-matrix, and the Boltzmann equation in phono3py, 3 runs: 190 to 285 s each on 16 vCPUs (AMD EPYC, Intel Xeon).", "the scattering's phase shifts, for any resonances, 3 runs: 57 to 67 s each on 16 vCPUs (AMD EPYC, Intel Xeon).", "HSE06 relaxation in VASP (72 atoms): 1,139 s on 16 vCPUs (AMD EPYC).", "HSE06 single point, with the orbitals' phases, in VASP (72 atoms): 331 s on 16 vCPUs (Intel Xeon).", "HSE06 force constants in VASP, 5 runs (72 atoms): 1,036 to 3,369 s each on 16 vCPUs (AMD EPYC, Intel Xeon).", "PBEsol relaxation in VASP (72 atoms): 187 s on 16 vCPUs (Intel Xeon).", "PBEsol force constants in VASP (72 atoms): 1,695 s on 16 vCPUs (AMD EPYC)."]}